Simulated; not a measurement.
{"subject": "Diffusion of one Rh adatom on Au(100)", "series": ["Adatoms on Au(100), in which the adatom changes", "Rh adatoms on metals' fcc (100) faces, in which the substrate's metal changes"], "substrate": "The cell has Au₈₀ and one adatom, in 11.60 × 11.60 Å at 90°, and is 23.7 Å high. It was cut from the fcc crystal (a = 4.101 Å in r²SCAN+rVV10), with close-packed rows along x, and its lowest 32 atoms are held. The clean slab was relaxed in each semilocal method, also from one random shake, which found nothing lower by over 0.02 eV. No other reconstruction was tried, whatever the real face does.", "method": {"r²SCAN+rVV10": "Plane-wave PAW in the DFT code, with a cutoff of 450 eV (the middle of a smooth one), 3 × 3 k-points centred on Γ, Gaussian smearing of 0.15 eV extrapolated to zero, and a dipole correction. Spin is collinear, with a free moment. Each site and saddle is converged to 0.03 eV/Å on DFT's own forces, and each saddle's DFT curvature along its path is negative or nearly zero, unless a doubt says otherwise. Forces had an SCF tolerance of 1e-6 eV an atom, which is looser than the default. Each energy had the default, and the program's search for lower electronic states.", "PBEsol": "Converged in the same way at its own lattice constant (-0.4%), with a cutoff of 420 eV. Its points began at r²SCAN+rVV10's, and it had no search of its own for other sites or paths.", "RPBE": "Converged in the same way at its own lattice constant (+2.4%), with a cutoff of 420 eV. Its points began at r²SCAN+rVV10's, and it had no search of its own for other sites or paths.", "search": "The learned potential PET-MAD-S v1.6.0 and then PET-OMat-S v1.0.0, corrected to this case's 21 r²SCAN+rVV10 points, proposed the structures. From 5 unlike places it found 1 site and traced 1 path between sites, and 2 exchanges with one surface atom, of which DFT followed the lowest if it came within about 0.6 eV of the hops. Every energy here is DFT's, but which sites a saddle joins, and the stability of each point in other directions, rest on that corrected potential.", "left_out": "The energies have no zero-point or thermal part, and no spin–orbit coupling. The cell is neutral, and the surface has no defects but those named."}, "known_errors": ["Against 87 measured barriers on flat faces, mostly of metals, r²SCAN+rVV10's median error is 26% (0.08 eV), more often too high than too low, which misses our mark of 20%. Between cases that share an adatom or a substrate and differ by over 0.1 eV, it has the right order in 169 of 186 pairs, with a mean error of 47% of the mean difference. The measurements have errors too, and those of different laboratories sometimes differ severalfold. On the 67 that all three have, the median errors are 25% in r²SCAN+rVV10, 26% in PBEsol and 19% in RPBE.", "Against 26 measured adsorption energies of metal atoms, nearly all on metals, r²SCAN+rVV10's median error is 26% (0.53 eV; always guessing the measured median gives 15%), and it binds too strongly in 21. That misses our mark of 10%.", "A harder search from other starts, begun on another potential, was made for 24 random cases of this sort. It changed none of 31 barriers by over 0.03 eV, and 2 more had a value in only one of the searches. Rearranged structures are only met by chance, and it met one over 0.1 eV below the usual search's lowest in 1 of those cases. In one its lowest site was 1.6 eV (20%) higher.", "In 15 random cases on flat metals, two more layers with a finer k-mesh and more vacuum changed barriers by a mean of 0.01 eV (2% of their mean size) and at most 0.03 eV, and adsorption energies by a mean of 0.04 eV (1% or less of their mean size) and at most 0.14 eV. In 1 case the larger cell gave no barrier. In one more the two cells' lowest sites were unlike structures, 2.8 eV apart.", "In 11 random cases on flat metals, a wider cell changed barriers by a mean of 0.01 eV (3% of their mean size) and at most 0.07 eV, and adsorption energies by a mean of 0.04 eV (1% of their mean size) and at most 0.11 eV. In one more the two cells' lowest sites were unlike structures, 1.1 eV apart."], "meanings": "An adsorption energy is from the clean slab and the free atom, and is negative where the atom binds. A barrier for hopping is the highest saddle on the lowest route that was found from the adatom's lowest site to a copy of it, less that site's energy. A structure counts as rearranged, and not as a site, if an atom of the slab has left its place, or if the adatom lies over 2 Å below where it would touch the slab from above (by covalent radii). In an exchange the adatom takes a surface atom's place, and that atom becomes the adatom. Its barrier also counts from the lowest site.", "doubts": ["Some of these results are doubtful; see the notes after them."], "energies_eV": {"barrier for hopping, in the easiest direction": {"r²SCAN+rVV10": 1.109, "PBEsol": 1.37, "RPBE": 1.09}, "barrier for exchange with a surface atom": {"r²SCAN+rVV10": 0.286, "PBEsol": 0.307, "RPBE": 0.188}, "adsorption energy": {"r²SCAN+rVV10": -3.884, "PBEsol": -4.697, "RPBE": -3.28}, "adsorption energy in the rearranged structure": {"r²SCAN+rVV10": -4.438}}, "agreement_between_methods": ["The barrier for hopping spans 0.280 eV among these 3 methods, or 24% of their mean size.", "The adsorption energy spans 1.417 eV among these 3 methods, or 36% of their mean size.", "Of the easiest hop and exchange, exchange is lower in r²SCAN+rVV10, PBEsol and RPBE.", "They agree on the sign of each energy that more than one of them gives."], "rates_per_second": {"about": "At 25, 100, 250 and 400 °C, for crossing one copy of that saddle from the site that its barrier counts from, by transition-state theory with no tunnelling or recrossing. Every method takes r²SCAN+rVV10's prefactors, which treat the adatom alone, on a held slab, as a quantum harmonic oscillator. The prefactors haven't been checked against measurements, and an error of 0.1 eV in a barrier changes a rate 49-fold at 25 °C and 5.6-fold at 400 °C.", "hopping, in the easiest direction": {"prefactor": "3.7e12, 3.6e12, 3.6e12, 3.6e12 (from vibrations of 3.9, 3.9 and 4.2 THz at the site, and 3.9 and 4.6 THz across the saddle)", "r²SCAN+rVV10": "6.6e-7, 3.8e-3, 7.5e1, 1.8e4", "PBEsol": "2.5e-11, 1.1e-6, 2.3e-1, 2.0e2", "RPBE": "1.4e-6, 6.9e-3, 1.1e2, 2.5e4", "fastest_over_slowest": "5.4e4, 6.0e3, 5.0e2, 1.2e2"}, "exchange with a surface atom": {"prefactor": "3.7e12, 3.6e12, 3.6e12, 3.6e12 (assumed to be that for hopping in the easiest direction, so these rates may be tenfold off or more)", "r²SCAN+rVV10": "5.4e7, 5.0e8, 6.4e9, 2.6e10", "PBEsol": "2.4e7, 2.6e8, 4.0e9, 1.8e10", "RPBE": "2.4e9, 1.1e10, 5.6e10, 1.4e11", "fastest_over_slowest": "1.0e2, 40, 14, 7.8"}}, "routes_in_r²SCAN+rVV10": {"barrier for hopping, in the easiest direction": "Routes of this height span the whole plane. On the corrected potential one of them has 1 move, of 2.9 Å, and advances by (0.0, -2.9) Å.", "barrier for exchange with a surface atom": "On the corrected potential the Au atom that is pushed out ends 4.0 Å from where the adatom was."}, "sites_and_saddles_in_r²SCAN+rVV10": {"lowest site": {"place": "a fourfold hollow", "nearest_neighbours_A": "3 Au at 2.61, 1 Au at 2.62", "height_over_the_clean_slab's_outermost_atom_A": 1.4, "most_displaced_atom_of_the_slab": "Au, by 0.18 Å", "adatom's_Bader_charge_e": 0.16, "adatom's_Hirshfeld_moment_muB": 1.03, "cell's_moment_muB": 1.04, "change_in_the_work_function_eV": -0.19, "atoms_around_the_adatom_A": "Rh 0.00 0.00 0.00; Au 1.57 1.57 -1.37; Au -1.58 1.57 -1.37; Au 1.57 -1.57 -1.37; Au -1.58 -1.58 -1.37; Au 0.00 0.00 -3.28"}, "saddle of the hop": {"energy_over_the_lowest_site_eV": 1.109, "place": "a bridge", "nearest_neighbours_A": "2 Au at 2.54", "height_over_the_clean_slab's_outermost_atom_A": 1.9, "most_displaced_atom_of_the_slab": "Au, by 0.21 Å", "adatom's_Bader_charge_e": 0.22, "adatom's_Hirshfeld_moment_muB": 1.35, "cell's_moment_muB": 1.34, "change_in_the_work_function_eV": -0.34, "adatom's_rough_share_of_the_motion_along_the_path": 0.9, "atoms_around_the_adatom_A": "Rh 0.00 0.00 0.00; Au -1.66 0.00 -1.93; Au 1.66 0.00 -1.93; Au -1.44 2.88 -1.86; Au 1.44 2.88 -1.86; Au -1.44 -2.88 -1.86; Au 1.44 -2.88 -1.86; Au 0.00 1.43 -3.90; Au 0.00 -1.43 -3.90"}, "saddle of the exchange": {"energy_over_the_lowest_site_eV": 0.286, "nearest_neighbours_A": "1 Au at 2.55, 2 Au at 2.56, 1 Au at 2.72, 1 Au at 2.76", "height_over_the_clean_slab's_outermost_atom_A": 0.86, "most_displaced_atom_of_the_slab": "Au, by 1.25 Å, with its neighbours 1 Rh at 2.55, 2 Au at 2.64, 1 Au at 2.83, 1 Au at 2.96 Å", "adatom's_Bader_charge_e": 0.14, "adatom's_Hirshfeld_moment_muB": 0.67, "cell's_moment_muB": 0.68, "change_in_the_work_function_eV": 0.01, "adatom's_rough_share_of_the_motion_along_the_path": 0.4, "atoms_around_the_adatom_A": "Rh 0.00 0.00 0.00; Au -1.80 -1.80 -0.20; Au -1.26 2.05 -0.85; Au 2.05 -1.26 -0.85; Au 0.32 0.32 -2.69; Au 1.87 1.86 -0.80; Au -2.51 0.39 -2.80; Au 0.39 -2.51 -2.80"}, "end of the exchange": {"nearest_neighbours_A": "1 Au at 2.65, 2 Au at 2.73, 2 Au at 2.75, 2 Au at 2.83, 2 Au at 3.02", "height_over_the_clean_slab's_outermost_atom_A": -0.22, "most_displaced_atom_of_the_slab": "Au, by 2.49 Å, with its neighbours 1 Rh at 2.65, 2 Au at 2.69, 1 Au at 2.73 Å", "place": "in the place of the atom that it pushed out", "adatom's_Bader_charge_e": 0.13, "adatom's_Hirshfeld_moment_muB": 0.0, "change_in_the_work_function_eV": -0.01, "atoms_around_the_adatom_A": "Rh 0.00 0.00 0.00; Au -1.40 -1.40 1.76; Au 1.43 1.42 -1.84; Au -1.48 -1.48 -1.77; Au 1.42 -1.48 -1.83; Au -1.48 1.42 -1.83; Au -0.03 2.82 0.20; Au 2.82 -0.03 0.20; Au 0.13 -3.01 0.24; Au -3.01 0.13 0.24; Au -0.03 -0.03 -3.88; Au 2.87 2.87 0.21; Au -2.93 2.95 0.22; Au 2.95 -2.93 0.22"}}, "clean_surface": {"work_function_eV": {"r²SCAN+rVV10": 5.12, "PBEsol": 5.16, "RPBE": 4.89}, "top_layer's_d_band_centre_from_the_Fermi_level_eV": {"r²SCAN+rVV10": {"Au": -3.55}}}, "free_atom": {"moment_muB": {"r²SCAN+rVV10": 3.0, "PBEsol": 3.0, "RPBE": 3.0}}, "notes_on_the_results": {"doubts": ["The search met a structure in which the atom has gone beneath the surface, or displaced or reacted with its atoms, and which is 0.56 eV lower in r²SCAN+rVV10. So any barriers are those of a metastable adatom. In r²SCAN+rVV10 that structure is the exchange's end.", "The methods give the adatom unlike spins at its lowest site, with 1.0 μB in r²SCAN+rVV10, 0.0 μB in PBEsol and 0.5 μB in RPBE."]}, "run_times": ["r²SCAN+rVV10 relaxation of a bulk metal in the DFT code (1 atoms): 8 s on 8 vCPUs (AMD EPYC).", "r²SCAN+rVV10 relaxation of a clean slab (80 atoms): 464 s on 16 vCPUs (AMD EPYC).", "search for sites and paths on the learned potential PET-MAD-S v1.6.0 (81 atoms): 195 s on 8 vCPUs (AMD EPYC).", "r²SCAN+rVV10 single points that steer the search in the DFT code, 4 runs (81 atoms): 23 to 51 s each on one H100.", "search for sites and paths on the learned potential PET-OMat-S v1.0.0, corrected to the DFT points so far, 3 runs (81 atoms): 112 to 185 s each on 8 vCPUs (AMD EPYC, Intel Xeon).", "r²SCAN+rVV10 points that settle a minimum, and its search for lower states, in the DFT code, 2 runs (81 atoms): 54 to 103 s each on one H100.", "r²SCAN+rVV10 points that settle a saddle, and its search for lower states, in the DFT code, 2 runs (81 atoms): 55 to 200 s each on one H100.", "r²SCAN+rVV10 single point of a clean slab, with the search for lower states, in the DFT code (80 atoms): 709 s on 16 vCPUs (Intel Xeon).", "r²SCAN+rVV10 states of a free atom in the DFT code (1 atoms): 35 s on 8 vCPUs (AMD EPYC).", "r²SCAN+rVV10 single points for the adatom's vibrations in the DFT code, 2 runs (81 atoms): 97 to 104 s each on one H100.", "PBEsol relaxation of a bulk metal in the DFT code (1 atoms): 7 s on 8 vCPUs (AMD EPYC).", "PBEsol relaxation of a clean slab, 2 runs (80 atoms): 29 to 380 s each on 16 vCPUs (AMD EPYC, Intel Xeon).", "PBEsol single point of a clean slab, with the search for lower states, in the DFT code (80 atoms): 315 s on 16 vCPUs (Intel Xeon).", "PBEsol states of a free atom in the DFT code (1 atoms): 15 s on 8 vCPUs (AMD EPYC).", "PBEsol points that settle a minimum, and its search for lower states, in the DFT code (81 atoms): 41 s on one H100.", "PBEsol points that settle a saddle, and its search for lower states, in the DFT code, 2 runs (81 atoms): 37 to 41 s each on one H100.", "RPBE relaxation of a bulk metal in the DFT code (1 atoms): 7 s on 8 vCPUs (AMD EPYC).", "RPBE relaxation of a clean slab, 2 runs (80 atoms): 28 to 1,158 s each on 16 vCPUs (AMD EPYC, Intel Xeon).", "RPBE single point of a clean slab, with the search for lower states, in the DFT code (80 atoms): 595 s on 16 vCPUs (Intel Xeon).", "RPBE states of a free atom in the DFT code (1 atoms): 13 s on 8 vCPUs (AMD EPYC).", "RPBE points that settle a minimum, and its search for lower states, in the DFT code (81 atoms): 36 s on one H100.", "RPBE points that settle a saddle, and its search for lower states, in the DFT code, 2 runs (81 atoms): 52 to 58 s each on one H100."]}